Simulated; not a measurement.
{"formula": "Rb2AgGaF6", "space_group": "Fm-3m", "property": "Bader charges", "method": {"name": "r²SCAN, with Bader's analysis of the density", "program": "our DFT code", "known_error": "In our tests on over 100 crystals, our DFT code's and VASP's mean charges of an element differed by 0.01 e in the median, and by about 0.3 e at most, in perchlorates, where our DFT code's match a calculation with all the electrons."}, "notes": ["A Bader charge is not an oxidation state: in a salt it's usually smaller, and in an alloy it also counts how the atoms share the space.", "Our own script averages the atoms' charges, and gives any maximum of the density on a bond between two like atoms of a non-metal or metalloid to those atoms.", "The remaining notes are on the crystal's structure and ground state.", "r²SCAN puts Cu's and Ag's filled d levels too high, so such a compound's gap is typically 1 to 2 eV too narrow, and can close."], "values": {"mean_charges_e": {"Rb": 0.91, "Ag": 0.8, "Ga": 2.18, "F": -0.8}, "mean_basin_volumes_Å3": {"Rb": 24.5, "Ag": 18.3, "Ga": 6.4, "F": 14.3}}, "structure": {"cell": {"a": 8.604}, "sites": [["Rb", "8c", 0.25, 0.25, 0.25], ["Ag", "4a", 0, 0, 0], ["Ga", "4b", 0.5, 0.5, 0.5], ["F", "24e", 0.2794, 0, 0]], "relaxed_in": "r²SCAN", "starting_structure": "a calculated one from the Materials Project"}, "ground_state": {"method": "r²SCAN", "program": "our DFT code", "energy_above_hull_meV_per_atom": 0, "magnetic_order": "none"}, "run_times": {"this_property": ["Our DFT code, r²SCAN single point with Bader charges (10 atoms, 6×6×6 k-mesh): 8 s on 4 vCPUs (Intel Xeon)."]}}